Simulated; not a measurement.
{"conductor": "Ru (hcp)", "boundary": "(20-21)[1-210] symmetric tilt boundary", "disorientation_deg": 31, "guest": "Ta", "series": ["The resistance that guests add to the (20-21)[1-210] symmetric tilt boundary of Ru (hcp)", "The resistance that Ta adds to conductors' grain boundaries"], "method": "Landauer transmission at zero bias between two semi-infinite perfect crystals, from plane-wave PAW DFT in our DFT code, in r²SCAN, PBEsol and LAK (the meta-GGA of Lebeda, Aschebrock and Kümmel), all on one structure. The junction's potential comes from a slab of 86 atoms, with about 15 Å or more of each crystal, k-points that span 38 Å or more, a Gaussian smearing of 0.1 eV and no search for lower electronic states. Each crystal's potential comes from a bulk run of its own. The plane waves fade out smoothly around 450 eV in r²SCAN, 360 eV in PBEsol and 570 eV in LAK. The conductance per area, G, is averaged over the electrons' energies at 300 K, with the atoms at rest, and is summed over 1,429 inequivalent k-points in r²SCAN, which the program refined. With G₁ and G₂ the perfect crystals' ballistic conductances, the specific resistance is 1/G − (1/G₁ + 1/G₂)/2, a formula that takes the arriving electrons' directions to be randomised. 1 fΩ m² is 10⁻¹⁵ Ω m². Those sizes and methods are of the cell with 4.18 guests per nm². The clean boundary has the same cutoffs, in its own repeat.", "structure_found_by": "The clean boundary is flat, ordered and at 0 K. 1,447 trials on interatomic potentials, ranked by the learned potential PET-MAD, proposed its forms. r²SCAN relaxed the best in a periodic bicrystal, whose boundaries are about 13 Å apart, and this is the lowest that ended soundly, or the simplest that ties with it. It was then set between two perfect crystals at r²SCAN's lattice, which were held at the offset of that bicrystal's grains, and r²SCAN relaxed the 19 Å between them again, in a slab with about 7 Å or more of each. At 1.39 guests per nm², a learned potential proposed the guest's sites, r²SCAN relaxed 7 of them, and the lowest sound one was taken. Each denser cell starts from that site in a smaller repeat, with no new search, so it needn't be the lowest form at its coverage, and whether it would form wasn't calculated. Every cell was relaxed as a bicrystal with guests at one of its two boundaries, whose grains could part and slide, and then between perfect crystals as the clean one was. The guests are an ordered array, and not a random one. The dilute guest had no moment over 0.1 μB, so no cell has spin.", "tests": "On 15 ordered grain boundaries in 11 conductors, 25 Å of each crystal in the slab changed the resistance by at most 0.5%. Relaxing a region about 10 Å thicker around each of those boundaries changed its resistance by at most 2%. As a second code, SIESTA with TBtrans repeated 200 of our smaller ordered boundaries in PBEsol, on the same structures and by the same formula. Of those, 95 had a guest, and 183 were drawn at random. It gave no result on 2 more. Our DFT code's whole resistance differed from SIESTA's by a median 1.3%, and by at most 20%. In seven null tests, in which the guest was the host's own atom in a shaken supercell, the resistance came within 1.5% of the clean boundary's, and our margin for a real change is twice that. Without the refined run, what the guests add in the main method moved by a median 0.2% of the clean boundary's resistance, and by at most 3%, in 51 cells of 19 cases. A null test at copper's coherent twin was then 3.6% off, so without that run the margin is 7% at a boundary that reflects under a tenth.", "lab_check": "We found no usable measurement of what a known amount of an impurity adds to a boundary's resistance. On elemental metals' clean boundaries this method missed its lab check, as in earlier studies, since real polycrystals resisted up to several times as much.", "the_dilute_site": {"about": "In r²SCAN, PBEsol and RPBE, on r²SCAN's structures, scaled to each method's lattice, at a fixed length and at 0 K. A negative energy favours the boundary over the guest's lowest site in the bulk. In 20 tests, twice the area moved such an energy by about 0.04 eV on average (3 to 6% of the mean size), and by 0.2 eV at most. The lab check above isn't of these energies.", "sort": "in place of Ru", "distance_from_the_boundary's_plane_A": 0.0, "segregation_energy_eV": {"r²SCAN": -0.54, "PBEsol": -0.57, "RPBE": -0.51}}, "by_coverage": [{"guests_per_nm2": 1.39, "guests'_spacing_along_their_rows_and_between_those_A": [8.1, 8.9], "doubts": ["Some of these results are doubtful; see the notes after them."], "results": {"r²SCAN": {"specific_resistance_fOhm_m2": 0.543, "conductance_per_fOhm_m2": 0.8269, "perfect_crystal's_ballistic_conductance_per_fOhm_m2": 1.5, "percent_of_channels_reflected": 44.9, "program's_estimate_of_the_k_sum's_error_in_the_conductance_percent": 0.8}, "PBEsol": {"specific_resistance_fOhm_m2": 0.55, "conductance_per_fOhm_m2": 0.8203, "perfect_crystal's_ballistic_conductance_per_fOhm_m2": 1.49, "percent_of_channels_reflected": 45.1, "program's_estimate_of_the_k_sum's_error_in_the_conductance_percent": 0.8}, "LAK": {"specific_resistance_fOhm_m2": 0.544, "conductance_per_fOhm_m2": 0.8274, "perfect_crystal's_ballistic_conductance_per_fOhm_m2": 1.5, "percent_of_channels_reflected": 45.0, "program's_estimate_of_the_k_sum's_error_in_the_conductance_percent": 0.8}}, "clean_boundary's_specific_resistance_fOhm_m2": {"r²SCAN": 0.466, "PBEsol": 0.472, "LAK": 0.466}, "added_resistance_fOhm_m2": {"r²SCAN": 0.077, "PBEsol": 0.078, "LAK": 0.077}, "added_as_percent_of_the_clean": {"r²SCAN": 17, "PBEsol": 16, "LAK": 17}, "agreement": "All 3 methods with a value have it raise the resistance, by 16% to 17%.", "in_r²SCAN": {"guest's_neighbours_within_1.25_times_its_shortest_bonds_A": {"Ru": [2.69, 2.69, 2.72, 2.73, 2.73, 2.73, 2.78, 2.78, 2.83, 2.83, 2.83, 2.83]}, "widening_over_the_clean_boundary_A": 0.03, "grains'_slide_from_the_start_A": 0.01, "largest_change_in_a_distance_under_3.5_A_from_the_start_A": 0.01, "guest's_Bader_charge_e": 1.41}, "notes_on_the_results": {"doubts": ["In r²SCAN and PBEsol and LAK this cell or the clean one lacks the second, refined self-consistent run, so their difference is less sure.", "In the transmission's longer slab r²SCAN leaves a force of 0.17 eV/Å on a relaxed atom."]}}, {"guests_per_nm2": 4.18, "guests'_spacing_along_their_rows_and_between_those_A": [2.7, 8.8], "doubts": ["Some of these results are doubtful; see the notes after them."], "results": {"r²SCAN": {"specific_resistance_fOhm_m2": 0.586, "conductance_per_fOhm_m2": 0.7988, "perfect_crystal's_ballistic_conductance_per_fOhm_m2": 1.5, "percent_of_channels_reflected": 46.8, "program's_estimate_of_the_k_sum's_error_in_the_conductance_percent": 0.6}, "PBEsol": {"specific_resistance_fOhm_m2": 0.591, "conductance_per_fOhm_m2": 0.7939, "perfect_crystal's_ballistic_conductance_per_fOhm_m2": 1.5, "percent_of_channels_reflected": 46.9, "program's_estimate_of_the_k_sum's_error_in_the_conductance_percent": 0.7}, "LAK": {"specific_resistance_fOhm_m2": 0.588, "conductance_per_fOhm_m2": 0.798, "perfect_crystal's_ballistic_conductance_per_fOhm_m2": 1.5, "percent_of_channels_reflected": 46.9, "program's_estimate_of_the_k_sum's_error_in_the_conductance_percent": 0.6}}, "clean_boundary's_specific_resistance_fOhm_m2": {"r²SCAN": 0.466, "PBEsol": 0.472, "LAK": 0.466}, "added_resistance_fOhm_m2": {"r²SCAN": 0.12, "PBEsol": 0.119, "LAK": 0.122}, "added_as_percent_of_the_clean": {"r²SCAN": 26, "PBEsol": 25, "LAK": 26}, "agreement": "All 3 methods with a value have it raise the resistance, by 25% to 26%.", "in_r²SCAN": {"guest's_neighbours_within_1.25_times_its_shortest_bonds_A": {"Ta": [2.7, 2.7], "Ru": [2.72, 2.72, 2.76, 2.76, 2.77, 2.77, 2.86, 2.86, 2.86, 2.86]}, "widening_over_the_clean_boundary_A": 0.09, "grains'_slide_from_the_start_A": 0.01, "largest_change_in_a_distance_under_3.5_A_from_the_start_A": 0.09, "guest's_Bader_charge_e": 1.13}, "notes_on_the_results": {"doubts": ["In r²SCAN and PBEsol and LAK this cell or the clean one lacks the second, refined self-consistent run, so their difference is less sure.", "In the transmission's longer slab r²SCAN leaves a force of 0.17 eV/Å on a relaxed atom."]}}], "the_boundary": {"about": "In r²SCAN, for the clean boundary in the periodic bicrystal. A bond joins atoms within 3.24 Å. An atom is disturbed if its neighbours lie, as a root mean square, over a tenth of the shortest bond from their places in either grain.", "lattice_constants_A": [2.704, 2.704, 4.262], "energy_J_m2": 1.03, "excess_volume_A3_per_A2": 0.12, "repeat's_area_A2": 23.9, "the_boundary's_plane_is": "a mirror", "disturbed_atoms_per_nm2": 25.1, "net_bonds_missing_per_nm2": 12.5, "shortest_distances_A": {"bicrystal": {"Ru–Ru": 2.35}, "bulk": {"Ru–Ru": 2.64}}}, "structure_at_4.18_guests_per_nm2": {"guest's_place_among_the_atoms_between_counted_from_0": 17, "repeat_in_the_plane_A": [[2.7041, 0.0, 0.0], [-1.352, 8.8405, 0.0]], "lower_crystal": {"fills_the_heights_below_A": 2.879, "vectors_A": [[-2.7041, 0.0, 0.0], [-1.3521, -8.8405, 0.0], [0.0, -4.1101, 1.1291]], "atoms_A": [["Ru", 1.352, 1.236, 6.737], ["Ru", 2.704, -0.612, 8.054]]}, "atoms_between_A": [["Ru", 0.0, 4.726, 3.359], ["Ru", 1.352, 6.986, 3.539], ["Ru", 0.0, 0.613, 4.481], ["Ru", 1.352, 2.877, 4.667], ["Ru", 1.352, 5.349, 5.607], ["Ru", 0.0, 7.61, 5.8], ["Ru", 1.352, 1.23, 6.731], ["Ru", 0.0, 3.491, 6.917], ["Ru", 0.0, 5.976, 7.868], ["Ru", 1.352, 8.234, 8.067], ["Ru", 0.0, 1.858, 9.021], ["Ru", 1.352, 4.113, 9.148], ["Ru", 1.352, 6.564, 10.139], ["Ru", 1.352, -0.009, 10.342], ["Ru", 1.352, 2.485, 11.205], ["Ru", 0.0, 4.707, 11.401], ["Ru", 0.0, 0.726, 12.579], ["Ta", 0.0, 7.204, 12.579], ["Ru", 0.0, 4.706, 13.757], ["Ru", 1.352, 2.485, 13.954], ["Ru", 1.352, -0.009, 14.816], ["Ru", 1.352, 6.563, 15.019], ["Ru", 1.352, 4.112, 16.011], ["Ru", 0.0, 1.857, 16.137], ["Ru", 1.352, 8.233, 17.091], ["Ru", 0.0, 5.976, 17.29], ["Ru", 0.0, 3.49, 18.241], ["Ru", 1.352, 1.229, 18.427], ["Ru", 0.0, 7.609, 19.358], ["Ru", 1.352, 5.348, 19.551], ["Ru", 1.352, 2.876, 20.491], ["Ru", 0.0, 0.612, 20.678], ["Ru", 1.352, 6.985, 21.619], ["Ru", 0.0, 4.725, 21.799]], "upper_crystal": {"fills_the_heights_above_A": 22.279, "vectors_A": [[2.7041, 0.0, 0.0], [1.3521, 8.8405, 0.0], [0.0, 4.1101, 1.1291]], "atoms_A": [["Ru", 2.704, -0.613, 17.104], ["Ru", 1.352, 1.236, 18.421]]}}, "run_times": ["r²SCAN relaxation between two leads, in our DFT code (58 atoms): 13 s on one H200.", "r²SCAN relaxation of a bicrystal and its third vector, in our DFT code, 2 runs (132 atoms): 54 to 96 s each on 32 vCPUs (AMD EPYC).", "r²SCAN relaxation between two leads, in our DFT code, 2 runs (58 to 174 atoms): 121 to 320 s each on 32 vCPUs (AMD EPYC, Intel Xeon).", "r²SCAN transmission in our DFT code, 2 runs (86 to 258 atoms): 168 to 364 s each on one H100.", "PBEsol transmission in our DFT code, 2 runs (86 to 258 atoms): 123 to 328 s each on one H100.", "LAK transmission in our DFT code, 2 runs (86 to 258 atoms): 154 to 417 s each on one H100.", "r²SCAN transmission in our DFT code (86 atoms): 397 s on 32 vCPUs (AMD EPYC).", "PBEsol transmission in our DFT code (86 atoms): 585 s on 32 vCPUs (Intel Xeon).", "LAK transmission in our DFT code (86 atoms): 2,266 s on 32 vCPUs (AMD EPYC 9755).", "r²SCAN relaxation of a bicrystal and its third vector, in our DFT code, 2 runs (44 atoms): 65 to 81 s each on 16 vCPUs (AMD EPYC, Intel Xeon)."]}